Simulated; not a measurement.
{"formula": "GeSb3Te6", "space_group": "P2_1/m", "property": "Bader charges", "method": {"name": "r²SCAN+rVV10, with Bader's analysis of the density", "program": "our DFT code", "known_error": "In our tests on over 100 crystals, our DFT code's and VASP's mean charges of an element differed by 0.01 e in the median, and by about 0.3 e at most, in perchlorates, where our DFT code's match a calculation with all the electrons."}, "notes": ["Sites are numbered by element in the order of the structure's list, and are given only where an element's atoms differ by 0.05 e or more.", "A Bader charge is not an oxidation state: in a salt it's usually smaller, and in an alloy it also counts how the atoms share the space.", "Our own script averages the atoms' charges, and gives any maximum of the density on a bond between two like atoms of a non-metal or metalloid to those atoms.", "Electrons between the atoms, as in an electride, count as an atom's unless the density has a maximum there.", "The values leave out spin–orbit coupling."], "values": {"mean_charges_e": {"Ge": 0.41, "Sb": 0.6, "Te": -0.37}, "charges_of_unlike_sites_e": {"Sb1": 0.65, "Sb2": 0.59, "Sb3": 0.55, "Te1": -0.34, "Te2": -0.37, "Te3": -0.43, "Te4": -0.37, "Te5": -0.33, "Te6": -0.36}, "mean_basin_volumes_Å3": {"Ge": 22.6, "Sb": 25.6, "Te": 38.0}}, "structure": {"cell": {"a": 12.851, "b": 4.112, "c": 13.24, "beta": 110.5}, "sites": [["Ge", "2e", 0.187, 0.25, 0.4662], ["Sb", "2e", 0.3519, 0.25, 0.9396], ["Sb", "2e", 0.5866, 0.25, 0.6403], ["Sb", "2e", 0.9431, 0.25, 0.1901], ["Te", "2e", 0.1305, 0.25, 0.9787], ["Te", "2e", 0.233, 0.25, 0.2806], ["Te", "2e", 0.5617, 0.25, 0.8828], ["Te", "2e", 0.6067, 0.25, 0.4313], ["Te", "2e", 0.7446, 0.25, 0.2392], ["Te", "2e", 0.9716, 0.25, 0.6059]], "relaxed_in": "r²SCAN+rVV10", "starting_structure": "a calculated one from the Alexandria database"}, "ground_state": {"method": "r²SCAN+rVV10", "program": "our DFT code", "energy_above_hull_meV_per_atom": 65, "magnetic_order": "none"}, "run_times": {"this_property": ["Our DFT code, r²SCAN+rVV10 single point with Bader charges (20 atoms, 140 k-points): 40 s on 16 vCPUs (AMD EPYC)."]}}